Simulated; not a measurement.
{"formula": "La3MgAlS7", "space_group": "P6_3", "property": "phonon spectrum", "method": {"name": "harmonic phonons by finite displacements in r²SCAN", "program": "The DFT code for the forces and phonopy 4.13 for the interpolation, with our own scripts for the force constants and sums", "known_error": "In our tests of r²SCAN on insulators without moments, the highest optical frequency at Γ, without any longitudinal shift, was typically 1.3% from the measured one (91 crystals) and the entropy at 298 K 1.2% (62), with nine in ten within about 6 and 4%, but one soft polar mode was 30% too low."}, "notes": ["The force constants are from frozen waves at 4 distinct wavevectors, on a superlattice that is at least 12 Å across.", "The LO–TO splitting is from Born charges and ε∞ found by perturbation theory with r²SCAN.", "The optical frequencies at Γ are without the shift of the longitudinal modes.", "The sums over the modes are given whether or not the crystal survives to each temperature, and leave out anharmonicity and thermal expansion.", "An instability between the calculated wavevectors could be missed, as could a weak one to a uniform strain.", "The Debye temperature is that of a Debye spectrum with the same mean frequency, and can lie far from the usual one, which rests on the sound waves.", "The dispersion's lines are in the reciprocal axes of the conventional cell, and run from Γ up to the wave that doubles the primitive cell. A point with * is interpolated, which is least sure for the lowest branches, and can make a real mode imaginary. At ζ = 0 the longitudinal modes have their shift for that direction.", "The remaining notes are on the crystal's structure and ground state.", "The gap in r²SCAN is typically 20 to 30% too narrow, by our tests."], "structure": {"cell": {"a": 10.251, "c": 6.116}, "sites": [["La", "6c", 0.1396, 0.376, 0], ["Mg", "2a", 0, 0, 0.2909], ["Al", "2b", "1/3", "2/3", 0.4201], ["S", "2b", "1/3", "2/3", 0.7834], ["S", "6c", 0.0886, 0.234, 0.5473], ["S", "6c", 0.1031, 0.5833, 0.2743]], "relaxed_in": "r²SCAN", "starting_structure": "a calculated one from the Materials Project"}, "values": {"has_imaginary_modes": false, "highest_frequency_cm-1": 492, "optical_frequencies_at_gamma_cm-1": [53, 75, 75, 75, 75, 81, 86, 86, 87, 90, 100, 100, 110, 110, 138, 140, 140, 149, 149, 151, 151, 153, 168, 169, 169, 175, 175, 176, 189, 189, 192, 197, 197, 197, 204, 206, 206, 216, 216, 217, 217, 225, 231, 234, 242, 242, 246, 246, 255, 255, 259, 261, 266, 266, 273, 273, 277, 282, 326, 326, 338, 350, 356, 422, 422, 438, 438, 470, 475], "highest_longitudinal_frequency_at_gamma_cm-1": 492, "frequencies_at_zone_boundary_cm-1": {"M": [44, 46, 51, 52, 67, 74, 76, 78, 80, 84, 86, 88, 93, 96, 97, 107, 108, 115, 137, 145, 148, 148, 151, 153, 163, 167, 167, 168, 178, 183, 186, 186, 188, 195, 198, 200, 200, 200, 207, 210, 212, 217, 217, 221, 225, 225, 231, 242, 246, 247, 249, 257, 260, 261, 264, 265, 272, 274, 276, 288, 298, 324, 335, 342, 352, 352, 422, 436, 440, 443, 472, 473], "A": [53, 53, 56, 56, 74, 74, 74, 74, 76, 76, 96, 96, 105, 105, 108, 108, 121, 121, 142, 142, 144, 144, 157, 157, 162, 162, 176, 176, 176, 176, 177, 177, 183, 183, 190, 190, 195, 195, 198, 198, 219, 219, 222, 222, 223, 223, 247, 247, 252, 252, 260, 260, 272, 272, 272, 272, 276, 276, 284, 284, 287, 287, 315, 315, 356, 356, 429, 429, 430, 430, 488, 488], "L": [54, 54, 61, 61, 69, 69, 75, 75, 85, 85, 89, 89, 99, 99, 111, 111, 118, 118, 145, 145, 148, 148, 156, 156, 160, 160, 172, 172, 178, 178, 179, 179, 187, 187, 189, 189, 195, 195, 200, 200, 216, 216, 221, 221, 225, 225, 247, 247, 250, 250, 259, 259, 269, 269, 276, 276, 277, 277, 284, 284, 289, 289, 312, 312, 356, 356, 430, 430, 431, 431, 486, 486]}, "dispersion_cm-1": {"(ζ, 0, 0)": {"ζ = 0": [0, 0, 0, 53, 75, 75, 75, 75, 81, 86, 86, 87, 90, 100, 100, 110, 110, 138, 140, 140, 149, 149, 151, 153, 162, 168, 169, 175, 175, 176, 188, 189, 189, 192, 197, 197, 199, 204, 206, 206, 216, 216, 217, 219, 225, 231, 234, 241, 241, 246, 255, 255, 259, 261, 262, 266, 273, 273, 277, 282, 296, 326, 338, 339, 350, 356, 422, 438, 438, 444, 470, 475], "ζ = 1/4*": [27, 28, 44, 55, 68, 71, 76, 78, 80, 82, 87, 88, 89, 98, 101, 107, 108, 132, 138, 143, 147, 150, 151, 154, 162, 165, 169, 170, 176, 182, 186, 187, 190, 194, 196, 198, 199, 203, 206, 207, 214, 216, 218, 220, 225, 229, 231, 242, 245, 246, 252, 257, 259, 261, 262, 267, 273, 274, 276, 286, 297, 325, 337, 340, 351, 354, 422, 437, 439, 443, 470, 474], "ζ = 1/2": [44, 46, 51, 52, 67, 74, 76, 78, 80, 84, 86, 88, 93, 96, 97, 107, 108, 115, 137, 145, 148, 148, 151, 153, 163, 167, 167, 168, 178, 183, 186, 186, 188, 195, 198, 200, 200, 200, 207, 210, 212, 217, 217, 221, 225, 225, 231, 242, 246, 247, 249, 257, 260, 261, 264, 265, 272, 274, 276, 288, 298, 324, 335, 342, 352, 352, 422, 436, 440, 443, 472, 473]}, "(ζ, ζ, 0)": {"ζ = 0": [0, 0, 0, 53, 75, 75, 75, 75, 81, 86, 86, 87, 90, 100, 100, 110, 110, 138, 140, 140, 149, 149, 151, 153, 162, 168, 169, 175, 175, 176, 188, 189, 189, 192, 197, 197, 199, 204, 206, 206, 216, 216, 217, 219, 225, 231, 234, 241, 241, 246, 255, 255, 259, 261, 262, 266, 273, 273, 277, 282, 296, 326, 338, 339, 350, 356, 422, 438, 438, 444, 470, 475], "ζ = 1/3*": [45, 56, 56, 57, 62, 62, 77, 77, 80, 85, 85, 87, 97, 99, 99, 99, 118, 120, 120, 144, 149, 149, 151, 151, 164, 166, 166, 173, 173, 184, 186, 186, 193, 193, 196, 200, 200, 201, 209, 209, 213, 217, 217, 221, 224, 225, 231, 243, 243, 247, 247, 259, 259, 261, 264, 267, 267, 273, 285, 285, 298, 328, 328, 342, 352, 352, 422, 438, 438, 443, 472, 472], "ζ = 1/2": [44, 46, 51, 52, 67, 74, 76, 78, 80, 84, 86, 88, 93, 96, 97, 107, 108, 115, 137, 145, 148, 148, 151, 153, 163, 167, 167, 168, 178, 183, 186, 186, 188, 195, 198, 200, 200, 200, 207, 210, 212, 217, 217, 221, 225, 225, 231, 242, 246, 247, 249, 257, 260, 261, 264, 265, 272, 274, 276, 288, 298, 324, 335, 342, 352, 352, 422, 436, 440, 443, 472, 473]}, "(0, 0, ζ)": {"ζ = 0": [0, 0, 0, 54, 75, 75, 75, 75, 81, 86, 86, 87, 100, 100, 107, 110, 110, 138, 140, 140, 149, 149, 151, 151, 165, 169, 169, 175, 175, 175, 176, 189, 189, 192, 197, 197, 197, 206, 206, 207, 216, 216, 217, 217, 231, 234, 241, 241, 246, 246, 251, 255, 255, 259, 266, 266, 270, 273, 273, 282, 302, 326, 326, 338, 352, 356, 422, 422, 438, 438, 475, 492], "ζ = 1/4*": [39, 39, 60, 62, 63, 63, 66, 73, 81, 85, 87, 88, 102, 104, 107, 109, 133, 133, 139, 146, 146, 147, 147, 150, 151, 167, 169, 170, 173, 176, 178, 181, 189, 189, 192, 196, 197, 202, 209, 213, 215, 216, 217, 220, 225, 231, 242, 244, 246, 248, 253, 253, 258, 262, 268, 274, 274, 275, 277, 285, 302, 311, 314, 332, 355, 355, 424, 425, 435, 435, 480, 491], "ζ = 1/2": [53, 53, 56, 56, 74, 74, 74, 74, 76, 76, 96, 96, 105, 105, 108, 108, 121, 121, 142, 142, 144, 144, 157, 157, 162, 162, 176, 176, 176, 176, 177, 177, 183, 183, 190, 190, 195, 195, 198, 198, 219, 219, 222, 222, 223, 223, 247, 247, 252, 252, 260, 260, 272, 272, 272, 272, 276, 276, 284, 284, 287, 287, 315, 315, 356, 356, 429, 429, 430, 430, 488, 488]}}, "density_of_states": {"bin_width_cm-1": 25, "percent_of_modes": [0, 2, 8, 9, 6, 6, 9, 13, 10, 7, 10, 6, 3, 1, 3, 0, 1, 5, 1, 2]}, "mean_frequency_cm-1": 208, "mean_frequency_by_element_cm-1": {"La": 105, "Mg": 249, "Al": 337, "S": 228}, "debye_temperature_of_the_mean_frequency_K": 399, "widest_gap_cm-1": 66, "branch_groups": [{"branches": 64, "range_cm-1": [0, 342], "kinetic_energy_percent": {"S": 59, "La": 28}}, {"branches": 2, "range_cm-1": [350, 356], "kinetic_energy_percent": {"S": 97}}, {"branches": 4, "range_cm-1": [422, 444], "kinetic_energy_percent": {"Al": 59, "S": 40}}, {"branches": 2, "range_cm-1": [470, 492], "kinetic_energy_percent": {"Al": 63, "S": 37}}], "zero_point_energy_meV_per_atom": 38.7, "vibrational_free_energy_meV_per_atom": {"50 K": 38, "100 K": 35, "200 K": 19, "298 K": -7, "600 K": -129, "1000 K": -349}, "vibrational_entropy_J_per_K_mol_atoms": {"50 K": 2.8, "100 K": 9.3, "200 K": 21.1, "298 K": 29.8, "600 K": 46.3, "1000 K": 58.8}, "isochoric_heat_capacity_J_per_K_mol_atoms": {"50 K": 5.6, "100 K": 13.3, "200 K": 20.3, "298 K": 22.6, "600 K": 24.3, "1000 K": 24.7}, "isochoric_specific_heat_at_298_K_J_per_g_K": 0.392, "mean_on_site_force_constant_N_per_m": {"La": 112, "Mg": 96, "Al": 214, "S": 111}, "rms_displacement_along_one_axis_at_298_K_Å": {"La": 0.092, "Mg": 0.093, "Al": 0.091, "S": 0.093}, "rms_displacement_along_one_axis_at_0_K_Å": {"La": 0.038, "Mg": 0.056, "Al": 0.051, "S": 0.052}, "rms_displacement_by_axis_at_298_K_Å": {"La": {"c": 0.101, "perpendicular to c": 0.088}, "Mg": {"c": 0.09, "perpendicular to c": 0.095}, "Al": {"c": 0.081, "perpendicular to c": 0.095}, "S": {"c": 0.096, "perpendicular to c": 0.092}}}, "ground_state": {"method": "r²SCAN", "program": "dft", "energy_above_hull_meV_per_atom": 0, "magnetic_order": "none"}, "notes_on_the_results": {"notes": ["The zone's boundary is listed only where a wave doubles the cell. The softest mode there has 78% of its kinetic energy on La and 20% on S, and moves the atoms mostly perpendicular to c. La moves furthest."]}, "run_times": {"this_property": ["r²SCAN single point (24 atoms, 72 k-points): 51 s on 4 vCPUs (AMD EPYC).", "r²SCAN single point, 108 runs: from 28 s (24 atoms, 72 k-points) to 3.0 min (48 atoms, 36 k-points) on 16 vCPUs, summing to 1.8 h.", "r²SCAN DFPT permittivity and Born charges with their ground state (24 atoms, 36 k-points, further k-points of its own for the field's response): 21 s on 16 vCPUs (AMD EPYC).", "phonopy, phonon spectrum and thermal properties from given force constants (24 atoms): 12 s on 4 vCPUs (Intel Xeon).", "phonopy, phonon density of states from given force constants (24 atoms): 5 s on 4 vCPUs (Intel Xeon).", "phonopy, phonon dispersion from given force constants (24 atoms): 2 s on 4 vCPUs (Intel Xeon).", "Together these used 29 vCPU-hours."]}}